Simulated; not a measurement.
{"formula": "Sc3Fe2RhGe3", "space_group": "Amm2", "property": "band gap", "method": {"name": "HSE06, without phonons or spin–orbit coupling", "program": "our DFT code", "known_error": "In our tests HSE06 closed several narrow gaps, of up to 0.3 eV, and an optical one of 0.75 eV. A zero can also be false where the real crystal has a lower symmetry."}, "notes": ["The remaining notes are on the crystal's structure and ground state.", "r²SCAN puts the magnetic metals Cr, Fe and Co too low in energy beside many of their compounds, so one that has been made can seem unstable, most of all where that element is among its competing phases.", "r²SCAN can give a metal moments that are too large, or that the real one lacks, and can choose the wrong order."], "caution": "The crystal's structure or ground state is in some doubt; see the notes after the results.", "values": {"band_gap_eV": 0.0}, "structure": {"cell": {"a": 3.813, "b": 11.516, "c": 6.661}, "sites": [["Sc", "2a", 0, 0, 0], ["Sc", "4d", 0, 0.2086, 0.3537], ["Fe", "4e", 0.5, 0.1225, 0.6907], ["Rh", "2b", 0.5, 0, 0.3284], ["Ge", "2a", 0, 0, 0.5782], ["Ge", "4e", 0.5, 0.1689, 0.0635]], "relaxed_in": "r²SCAN", "starting_structure": "a calculated one from the Open Quantum Materials Database"}, "ground_state": {"method": "r²SCAN", "program": "our DFT code", "energy_above_hull_meV_per_atom": 34, "band_gap_eV": 0.0, "magnetic_order": "antiferromagnetic"}, "repeats": [{"of": "relaxation and ground state", "report": ["VASP relaxed Sc₃Fe₂RhGe₃ again in r²SCAN, from our DFT code's structure but with its own starting spins, with VASP's own PAW files and energies of the elements. Our DFT code's values are in brackets.", "It has space group Amm2, with a = 3.820 Å (3.813 Å), b = 11.541 Å (11.516 Å), c = 6.653 Å (6.661 Å), and no atom shifted by more than 0.015 Å within the cell.", "Formation energy: −0.718 eV per atom (−0.715).", "Volume: 16.29 Å³ per atom (16.25).", "Gap in HSE06: 0.00 eV (0.00).", "Gap in r²SCAN: 0.00 eV (0.00).", "Net moment: 0.00 μB per formula unit (0.00).", "Largest site moment: 2.54 μB (2.48).", "Magnetism: antiferromagnetic, with no net moment. Spins are opposed in all of the Fe–Fe pairs at 2.82 Å and in none at 3.82 Å. The spins form alternating (010) layers, 2.9 Å apart. The moments within atomic spheres, whose radii are about 0.4 of each atom's shortest bond and so grow with it, are Sc2 ±0.09, Fe ±2.54 μB.", "This is the lowest state found from ten collinear starts (one more did not converge). On the structure relaxed from parallel spins, rougher runs with fewer k-points give the states these energies in meV per Fe, by the share of Fe–Fe pairs that are opposed: none at 2.56 Å, none at 3.90 Å and half at 4.55 Å, −0.7; parallel, 0; none at 2.56 Å, all at 3.90 Å and none at 4.55 Å, +8.2; none at 2.56 Å, none at 3.90 Å and all at 4.55 Å, +16.6; all at 2.56 Å, none at 3.90 Å and none at 4.55 Å, +68; this order (all at 2.56 Å, none at 3.90 Å and all at 4.55 Å), +104. With each relaxed and with the full k-points, this state lies 12.1 meV per Fe below parallel spins. The order that is lowest in the list has no final run to set against this one, so the pattern of the opposed spins is in doubt. The list leaves out further states, from +52 up.", "This order ends lower than in the list, after a relaxation that strains the crystal by up to 2.1% and shifts atoms by up to 0.10 Å."], "run_times": {"this_calculation": ["The learned potential PET-OMat, finite-difference Hessian to precondition DFT's relaxation, 8 runs: from 10 s to 15 s (both of those: 9 atoms) on 4 vCPUs (AMD EPYC), summing to 91 s."]}}], "notes_on_the_results": {"notes": ["The remaining notes are on the crystal's structure and ground state.", "Against the structure on which the magnetic orders were first compared, the lowest one's relaxation strains the crystal by up to 1.8% and shifts atoms by up to 0.12 Å."]}, "run_times": {"this_property": ["Our DFT code, HSE06 single point with band energies (18 atoms, 48 k-points, bands at 5 k-points, spin-polarised): 3.0 min on 16 vCPUs (AMD EPYC).", "Our DFT code, HSE06 single point (18 atoms, 48 k-points, spin-polarised): 2.2 min on 16 vCPUs (AMD EPYC).", "Together these used 83 vCPU-minutes."]}}